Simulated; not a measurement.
{"series": "on several surfaces: first Si₂Cl₆ binds at X–H and loses Cl as HCl; and in this step H₂O replaces the grafted group's Cl with OH, releasing HCl", "what_changes": "the surface", "about": "These values are gathered from the members' own records, and the series may have further members that aren't given here. A pair of members is compared in the methods that have both. The methods disagree on it if two put it in opposite orders, each by more than any stated margin, and it's otherwise too close to tell if one is within that margin. Signs are counted likewise. A percentage is null where the mean size is within the margin. Agreement between methods doesn't show that they're right.", "quantities": [{"quantity": "the barrier from the lowest earlier minimum on the surface to the saddle, in eV", "methods_and_checks": [{"for": ["amorphous InGaZnO₄ with 6.9 OH per nm²"], "about": "Plane-wave PAW DFT on slabs in the DFT code, with no zero-point terms. A learned potential proposed the structures, r²SCAN+rVV10 converged them, and any other method is a single point on those. This sort of step missed our check against measurements. Against 4 measured apparent activation energies, of silanes with silica's OH and of water with Al–CH₃, with zero-point terms added, r²SCAN+rVV10 was off by 0.27 eV on average (31% of their mean size), and too low in 2. On the same structures the error was 0.26 eV (30%) in HSE06-D3(BJ), 0.28 eV (33%) in rev-vdW-DF2, 0.48 eV (56%) in RPBE. Of 5 differences over 0.3 eV between those cases, r²SCAN+rVV10 had the right sign in 3, and was off by 0.45 eV (55%) on average. One reference was measured in supercritical CO₂, and one is our slope through two measured rates. No barrier of a metal precursor, or on a nitride, was checked. As a rough test of energies, one molecule's ligand exchanges in r²SCAN+rVV10 released this share of a whole cycle's measured heat, which includes the film's condensation: 72% for Al₂O₃. RPBE has no dispersion term, so can put a state that dispersion binds, as it does a large adsorbed molecule, far too high. The methods' agreement is therefore also counted without it."}, {"for": ["amorphous SiO₂ with 4.1 OH per nm²", "α-cristobalite SiO₂(101) with 4.9 single silanols per nm²"], "about": "Plane-wave PAW DFT on slabs in the DFT code, with no zero-point terms. A learned potential proposed the structures, r²SCAN+rVV10 converged them, and any other method is a single point on those. This sort of step missed our check against measurements. Against 4 measured apparent activation energies, of silanes with silica's OH and of water with Al–CH₃, with zero-point terms added, r²SCAN+rVV10 was off by 0.27 eV on average (31% of their mean size), and too low in 2. On the same structures the error was 0.26 eV (30%) in HSE06-D3(BJ), 0.28 eV (33%) in rev-vdW-DF2, 0.48 eV (56%) in RPBE. Of 5 differences over 0.3 eV between those cases, r²SCAN+rVV10 had the right sign in 3, and was off by 0.45 eV (55%) on average. One reference was measured in supercritical CO₂, and one is our slope through two measured rates. No barrier of a metal precursor, or on a nitride, was checked. As a rough test of energies, one molecule's ligand exchanges in r²SCAN+rVV10 released this share of a whole cycle's measured heat, which includes the film's condensation: 72% for Al₂O₃. RPBE has no dispersion term, so can put a state that dispersion binds, as it does a large adsorbed molecule, far too high. The methods' agreement is therefore also counted without it. A value “on a cluster” is a hybrid's on the slab, corrected to the named method on a cluster that is cut from it, and so isn't independent of that hybrid's."}], "members": [{"member": "amorphous InGaZnO₄ with 6.9 OH per nm²", "note": "Its own record lists a doubt. Its barrier is out of a deeper well, in which a bond has already changed. It lies at whichever site of one amorphous patch its own search chose, so a difference from another member can be that of their sites.", "r²SCAN+rVV10": 0.95, "HSE06-D3(BJ)": 0.86, "rev-vdW-DF2": 0.86, "RPBE": 0.88, "ωB97M-V": 0.88}, {"member": "amorphous SiO₂ with 4.1 OH per nm²", "note": "Its own record lists a doubt. It lies at whichever site of one amorphous patch its own search chose, so a difference from another member can be that of their sites.", "r²SCAN+rVV10": 0.56, "CCSD(T) on a cluster": 0.76, "HSE06-D3(BJ)": 0.62, "rev-vdW-DF2": 0.58, "RPBE": 0.67, "ωB97M-V": 0.65}, {"member": "α-cristobalite SiO₂(101) with 4.9 single silanols per nm²", "r²SCAN+rVV10": 0.54, "CCSD(T) on a cluster": 0.56, "HSE06-D3(BJ)": 0.54, "rev-vdW-DF2": 0.54, "RPBE": 0.47, "ωB97M-V": 0.53}], "agreement": {"margin": 0.03, "all methods but RPBE and CCSD(T) on a cluster": {"on_each_member's_sign": {"agree": 3, "disagree": 0}, "on_each_pair's_order": {"agree": 2, "disagree": 0, "too_close_to_tell": 1}}, "all methods": {"on_each_member's_sign": {"agree": 3, "disagree": 0}, "on_each_pair's_order": {"agree": 2, "disagree": 0, "too_close_to_tell": 1}}, "HSE06-D3(BJ) against r²SCAN+rVV10": {"on_each_member's_sign": {"agree": 3, "disagree": 0}, "on_each_pair's_order": {"agree": 2, "disagree": 0, "too_close_to_tell": 1}, "mean_difference": -0.01, "mean_absolute_difference_as_percent_of_the_mean_size": 7.3, "mean_absolute_difference_in_changes_between_members_as_percent_of_their_mean_size": 36.6}, "rev-vdW-DF2 against r²SCAN+rVV10": {"on_each_member's_sign": {"agree": 3, "disagree": 0}, "on_each_pair's_order": {"agree": 2, "disagree": 0, "too_close_to_tell": 1}, "mean_difference": -0.0233, "mean_absolute_difference_as_percent_of_the_mean_size": 5.4, "mean_absolute_difference_in_changes_between_members_as_percent_of_their_mean_size": 26.8}, "ωB97M-V against r²SCAN+rVV10": {"on_each_member's_sign": {"agree": 3, "disagree": 0}, "on_each_pair's_order": {"agree": 2, "disagree": 0, "too_close_to_tell": 1}, "mean_difference": 0.00333, "mean_absolute_difference_as_percent_of_the_mean_size": 8.3, "mean_absolute_difference_in_changes_between_members_as_percent_of_their_mean_size": 39.0}, "RPBE against r²SCAN+rVV10": {"on_each_member's_sign": {"agree": 3, "disagree": 0}, "on_each_pair's_order": {"agree": 2, "disagree": 0, "too_close_to_tell": 1}, "mean_difference": -0.01, "mean_absolute_difference_as_percent_of_the_mean_size": 12.2, "mean_absolute_difference_in_changes_between_members_as_percent_of_their_mean_size": 43.9}, "CCSD(T) on a cluster against r²SCAN+rVV10": {"on_each_member's_sign": {"agree": 2, "disagree": 0}, "on_each_pair's_order": {"agree": 0, "disagree": 0, "too_close_to_tell": 1}, "mean_difference": 0.11, "mean_absolute_difference_as_percent_of_the_mean_size": 20.0, "mean_absolute_difference_in_changes_between_members_as_percent_of_their_mean_size": null}}}, {"quantity": "the largest rise on the whole way from the reactants to the products, any desorption included, in eV", "methods_and_checks": [{"for": ["amorphous InGaZnO₄ with 6.9 OH per nm²"], "about": "Plane-wave PAW DFT on slabs in the DFT code, with no zero-point terms. A learned potential proposed the structures, r²SCAN+rVV10 converged them, and any other method is a single point on those. This sort of step missed our check against measurements. Against 4 measured apparent activation energies, of silanes with silica's OH and of water with Al–CH₃, with zero-point terms added, r²SCAN+rVV10 was off by 0.27 eV on average (31% of their mean size), and too low in 2. On the same structures the error was 0.26 eV (30%) in HSE06-D3(BJ), 0.28 eV (33%) in rev-vdW-DF2, 0.48 eV (56%) in RPBE. Of 5 differences over 0.3 eV between those cases, r²SCAN+rVV10 had the right sign in 3, and was off by 0.45 eV (55%) on average. One reference was measured in supercritical CO₂, and one is our slope through two measured rates. No barrier of a metal precursor, or on a nitride, was checked. As a rough test of energies, one molecule's ligand exchanges in r²SCAN+rVV10 released this share of a whole cycle's measured heat, which includes the film's condensation: 72% for Al₂O₃. RPBE has no dispersion term, so can put a state that dispersion binds, as it does a large adsorbed molecule, far too high. The methods' agreement is therefore also counted without it."}, {"for": ["amorphous SiO₂ with 4.1 OH per nm²", "α-cristobalite SiO₂(101) with 4.9 single silanols per nm²"], "about": "Plane-wave PAW DFT on slabs in the DFT code, with no zero-point terms. A learned potential proposed the structures, r²SCAN+rVV10 converged them, and any other method is a single point on those. This sort of step missed our check against measurements. Against 4 measured apparent activation energies, of silanes with silica's OH and of water with Al–CH₃, with zero-point terms added, r²SCAN+rVV10 was off by 0.27 eV on average (31% of their mean size), and too low in 2. On the same structures the error was 0.26 eV (30%) in HSE06-D3(BJ), 0.28 eV (33%) in rev-vdW-DF2, 0.48 eV (56%) in RPBE. Of 5 differences over 0.3 eV between those cases, r²SCAN+rVV10 had the right sign in 3, and was off by 0.45 eV (55%) on average. One reference was measured in supercritical CO₂, and one is our slope through two measured rates. No barrier of a metal precursor, or on a nitride, was checked. As a rough test of energies, one molecule's ligand exchanges in r²SCAN+rVV10 released this share of a whole cycle's measured heat, which includes the film's condensation: 72% for Al₂O₃. RPBE has no dispersion term, so can put a state that dispersion binds, as it does a large adsorbed molecule, far too high. The methods' agreement is therefore also counted without it. A value “on a cluster” is a hybrid's on the slab, corrected to the named method on a cluster that is cut from it, and so isn't independent of that hybrid's."}], "members": [{"member": "amorphous InGaZnO₄ with 6.9 OH per nm²", "note": "Its own record lists a doubt. Its barrier is out of a deeper well, in which a bond has already changed. It lies at whichever site of one amorphous patch its own search chose, so a difference from another member can be that of their sites.", "r²SCAN+rVV10": 0.95, "HSE06-D3(BJ)": 0.86, "rev-vdW-DF2": 0.86, "RPBE": 0.88, "ωB97M-V": 0.88}, {"member": "amorphous SiO₂ with 4.1 OH per nm²", "note": "Its own record lists a doubt. It lies at whichever site of one amorphous patch its own search chose, so a difference from another member can be that of their sites.", "r²SCAN+rVV10": 0.56, "CCSD(T) on a cluster": 0.76, "HSE06-D3(BJ)": 0.62, "rev-vdW-DF2": 0.58, "RPBE": 0.67, "ωB97M-V": 0.65}, {"member": "α-cristobalite SiO₂(101) with 4.9 single silanols per nm²", "r²SCAN+rVV10": 0.54, "CCSD(T) on a cluster": 0.56, "HSE06-D3(BJ)": 0.54, "rev-vdW-DF2": 0.54, "RPBE": 0.47, "ωB97M-V": 0.53}], "agreement": {"margin": 0.03, "all methods but RPBE and CCSD(T) on a cluster": {"on_each_member's_sign": {"agree": 3, "disagree": 0}, "on_each_pair's_order": {"agree": 2, "disagree": 0, "too_close_to_tell": 1}}, "all methods": {"on_each_member's_sign": {"agree": 3, "disagree": 0}, "on_each_pair's_order": {"agree": 2, "disagree": 0, "too_close_to_tell": 1}}, "HSE06-D3(BJ) against r²SCAN+rVV10": {"on_each_member's_sign": {"agree": 3, "disagree": 0}, "on_each_pair's_order": {"agree": 2, "disagree": 0, "too_close_to_tell": 1}, "mean_difference": -0.01, "mean_absolute_difference_as_percent_of_the_mean_size": 7.3, "mean_absolute_difference_in_changes_between_members_as_percent_of_their_mean_size": 36.6}, "rev-vdW-DF2 against r²SCAN+rVV10": {"on_each_member's_sign": {"agree": 3, "disagree": 0}, "on_each_pair's_order": {"agree": 2, "disagree": 0, "too_close_to_tell": 1}, "mean_difference": -0.0233, "mean_absolute_difference_as_percent_of_the_mean_size": 5.4, "mean_absolute_difference_in_changes_between_members_as_percent_of_their_mean_size": 26.8}, "ωB97M-V against r²SCAN+rVV10": {"on_each_member's_sign": {"agree": 3, "disagree": 0}, "on_each_pair's_order": {"agree": 2, "disagree": 0, "too_close_to_tell": 1}, "mean_difference": 0.00333, "mean_absolute_difference_as_percent_of_the_mean_size": 8.3, "mean_absolute_difference_in_changes_between_members_as_percent_of_their_mean_size": 39.0}, "RPBE against r²SCAN+rVV10": {"on_each_member's_sign": {"agree": 3, "disagree": 0}, "on_each_pair's_order": {"agree": 2, "disagree": 0, "too_close_to_tell": 1}, "mean_difference": -0.01, "mean_absolute_difference_as_percent_of_the_mean_size": 12.2, "mean_absolute_difference_in_changes_between_members_as_percent_of_their_mean_size": 43.9}, "CCSD(T) on a cluster against r²SCAN+rVV10": {"on_each_member's_sign": {"agree": 2, "disagree": 0}, "on_each_pair's_order": {"agree": 0, "disagree": 0, "too_close_to_tell": 1}, "mean_difference": 0.11, "mean_absolute_difference_as_percent_of_the_mean_size": 20.0, "mean_absolute_difference_in_changes_between_members_as_percent_of_their_mean_size": null}}}, {"quantity": "the saddle's energy from the gas, in eV", "methods_and_checks": [{"for": ["amorphous InGaZnO₄ with 6.9 OH per nm²"], "about": "Plane-wave PAW DFT on slabs in the DFT code, with no zero-point terms. A learned potential proposed the structures, r²SCAN+rVV10 converged them, and any other method is a single point on those. This sort of step missed our check against measurements. Against 4 measured apparent activation energies, of silanes with silica's OH and of water with Al–CH₃, with zero-point terms added, r²SCAN+rVV10 was off by 0.27 eV on average (31% of their mean size), and too low in 2. On the same structures the error was 0.26 eV (30%) in HSE06-D3(BJ), 0.28 eV (33%) in rev-vdW-DF2, 0.48 eV (56%) in RPBE. Of 5 differences over 0.3 eV between those cases, r²SCAN+rVV10 had the right sign in 3, and was off by 0.45 eV (55%) on average. One reference was measured in supercritical CO₂, and one is our slope through two measured rates. No barrier of a metal precursor, or on a nitride, was checked. As a rough test of energies, one molecule's ligand exchanges in r²SCAN+rVV10 released this share of a whole cycle's measured heat, which includes the film's condensation: 72% for Al₂O₃. RPBE has no dispersion term, so can put a state that dispersion binds, as it does a large adsorbed molecule, far too high. The methods' agreement is therefore also counted without it."}, {"for": ["amorphous SiO₂ with 4.1 OH per nm²", "α-cristobalite SiO₂(101) with 4.9 single silanols per nm²"], "about": "Plane-wave PAW DFT on slabs in the DFT code, with no zero-point terms. A learned potential proposed the structures, r²SCAN+rVV10 converged them, and any other method is a single point on those. This sort of step missed our check against measurements. Against 4 measured apparent activation energies, of silanes with silica's OH and of water with Al–CH₃, with zero-point terms added, r²SCAN+rVV10 was off by 0.27 eV on average (31% of their mean size), and too low in 2. On the same structures the error was 0.26 eV (30%) in HSE06-D3(BJ), 0.28 eV (33%) in rev-vdW-DF2, 0.48 eV (56%) in RPBE. Of 5 differences over 0.3 eV between those cases, r²SCAN+rVV10 had the right sign in 3, and was off by 0.45 eV (55%) on average. One reference was measured in supercritical CO₂, and one is our slope through two measured rates. No barrier of a metal precursor, or on a nitride, was checked. As a rough test of energies, one molecule's ligand exchanges in r²SCAN+rVV10 released this share of a whole cycle's measured heat, which includes the film's condensation: 72% for Al₂O₃. RPBE has no dispersion term, so can put a state that dispersion binds, as it does a large adsorbed molecule, far too high. The methods' agreement is therefore also counted without it. A value “on a cluster” is a hybrid's on the slab, corrected to the named method on a cluster that is cut from it, and so isn't independent of that hybrid's."}], "members": [{"member": "amorphous InGaZnO₄ with 6.9 OH per nm²", "note": "Its own record lists a doubt. Its barrier is out of a deeper well, in which a bond has already changed. It lies at whichever site of one amorphous patch its own search chose, so a difference from another member can be that of their sites.", "r²SCAN+rVV10": -0.07, "HSE06-D3(BJ)": -0.01, "rev-vdW-DF2": 0.03, "RPBE": 0.69, "ωB97M-V": 0.02}, {"member": "amorphous SiO₂ with 4.1 OH per nm²", "note": "Its own record lists a doubt. It lies at whichever site of one amorphous patch its own search chose, so a difference from another member can be that of their sites.", "r²SCAN+rVV10": 0.01, "CCSD(T) on a cluster": 0.27, "HSE06-D3(BJ)": 0.14, "rev-vdW-DF2": 0.08, "RPBE": 0.47, "ωB97M-V": 0.17}, {"member": "α-cristobalite SiO₂(101) with 4.9 single silanols per nm²", "r²SCAN+rVV10": -0.12, "CCSD(T) on a cluster": -0.03, "HSE06-D3(BJ)": -0.05, "rev-vdW-DF2": -0.04, "RPBE": 0.28, "ωB97M-V": -0.08}], "agreement": {"margin": 0.03, "all methods but RPBE and CCSD(T) on a cluster": {"on_each_member's_sign": {"agree": 1, "disagree": 0, "too_close_to_tell": 2}, "on_each_pair's_order": {"agree": 3, "disagree": 0}}, "all methods": {"on_each_member's_sign": {"agree": 0, "disagree": 2, "too_close_to_tell": 1}, "on_each_pair's_order": {"agree": 2, "disagree": 1}}, "HSE06-D3(BJ) against r²SCAN+rVV10": {"on_each_member's_sign": {"agree": 1, "disagree": 0, "too_close_to_tell": 2}, "on_each_pair's_order": {"agree": 3, "disagree": 0}, "mean_difference": 0.0867, "mean_absolute_difference_as_percent_of_the_mean_size": 130.0, "mean_absolute_difference_in_changes_between_members_as_percent_of_their_mean_size": 53.8}, "rev-vdW-DF2 against r²SCAN+rVV10": {"on_each_member's_sign": {"agree": 1, "disagree": 0, "too_close_to_tell": 2}, "on_each_pair's_order": {"agree": 3, "disagree": 0}, "mean_difference": 0.0833, "mean_absolute_difference_as_percent_of_the_mean_size": 125.0, "mean_absolute_difference_in_changes_between_members_as_percent_of_their_mean_size": 23.1}, "ωB97M-V against r²SCAN+rVV10": {"on_each_member's_sign": {"agree": 1, "disagree": 0, "too_close_to_tell": 2}, "on_each_pair's_order": {"agree": 3, "disagree": 0}, "mean_difference": 0.0967, "mean_absolute_difference_as_percent_of_the_mean_size": 145.0, "mean_absolute_difference_in_changes_between_members_as_percent_of_their_mean_size": 92.3}, "RPBE against r²SCAN+rVV10": {"on_each_member's_sign": {"agree": 0, "disagree": 2, "too_close_to_tell": 1}, "on_each_pair's_order": {"agree": 2, "disagree": 1}, "mean_difference": 0.54, "mean_absolute_difference_as_percent_of_the_mean_size": 810.0, "mean_absolute_difference_in_changes_between_members_as_percent_of_their_mean_size": 276.9}, "CCSD(T) on a cluster against r²SCAN+rVV10": {"on_each_member's_sign": {"agree": 0, "disagree": 0, "too_close_to_tell": 2}, "on_each_pair's_order": {"agree": 1, "disagree": 0}, "mean_difference": 0.175, "mean_absolute_difference_as_percent_of_the_mean_size": 269.2, "mean_absolute_difference_in_changes_between_members_as_percent_of_their_mean_size": 130.8}}}, {"quantity": "the adsorption energy, in eV", "methods_and_checks": [{"for": ["amorphous InGaZnO₄ with 6.9 OH per nm²"], "about": "Plane-wave PAW DFT on slabs in the DFT code, with no zero-point terms. A learned potential proposed the structures, r²SCAN+rVV10 converged them, and any other method is a single point on those. This sort of step missed our check against measurements. Against 4 measured apparent activation energies, of silanes with silica's OH and of water with Al–CH₃, with zero-point terms added, r²SCAN+rVV10 was off by 0.27 eV on average (31% of their mean size), and too low in 2. On the same structures the error was 0.26 eV (30%) in HSE06-D3(BJ), 0.28 eV (33%) in rev-vdW-DF2, 0.48 eV (56%) in RPBE. Of 5 differences over 0.3 eV between those cases, r²SCAN+rVV10 had the right sign in 3, and was off by 0.45 eV (55%) on average. One reference was measured in supercritical CO₂, and one is our slope through two measured rates. No barrier of a metal precursor, or on a nitride, was checked. As a rough test of energies, one molecule's ligand exchanges in r²SCAN+rVV10 released this share of a whole cycle's measured heat, which includes the film's condensation: 72% for Al₂O₃. RPBE has no dispersion term, so can put a state that dispersion binds, as it does a large adsorbed molecule, far too high. The methods' agreement is therefore also counted without it."}, {"for": ["amorphous SiO₂ with 4.1 OH per nm²", "α-cristobalite SiO₂(101) with 4.9 single silanols per nm²"], "about": "Plane-wave PAW DFT on slabs in the DFT code, with no zero-point terms. A learned potential proposed the structures, r²SCAN+rVV10 converged them, and any other method is a single point on those. This sort of step missed our check against measurements. Against 4 measured apparent activation energies, of silanes with silica's OH and of water with Al–CH₃, with zero-point terms added, r²SCAN+rVV10 was off by 0.27 eV on average (31% of their mean size), and too low in 2. On the same structures the error was 0.26 eV (30%) in HSE06-D3(BJ), 0.28 eV (33%) in rev-vdW-DF2, 0.48 eV (56%) in RPBE. Of 5 differences over 0.3 eV between those cases, r²SCAN+rVV10 had the right sign in 3, and was off by 0.45 eV (55%) on average. One reference was measured in supercritical CO₂, and one is our slope through two measured rates. No barrier of a metal precursor, or on a nitride, was checked. As a rough test of energies, one molecule's ligand exchanges in r²SCAN+rVV10 released this share of a whole cycle's measured heat, which includes the film's condensation: 72% for Al₂O₃. RPBE has no dispersion term, so can put a state that dispersion binds, as it does a large adsorbed molecule, far too high. The methods' agreement is therefore also counted without it. A value “on a cluster” is a hybrid's on the slab, corrected to the named method on a cluster that is cut from it, and so isn't independent of that hybrid's."}], "members": [{"member": "amorphous InGaZnO₄ with 6.9 OH per nm²", "note": "Its own record lists a doubt. Its barrier is out of a deeper well, in which a bond has already changed. It lies at whichever site of one amorphous patch its own search chose, so a difference from another member can be that of their sites.", "r²SCAN+rVV10": -0.78, "HSE06-D3(BJ)": -0.64, "rev-vdW-DF2": -0.63, "RPBE": -0.09, "ωB97M-V": -0.71}, {"member": "amorphous SiO₂ with 4.1 OH per nm²", "note": "Its own record lists a doubt. It lies at whichever site of one amorphous patch its own search chose, so a difference from another member can be that of their sites.", "r²SCAN+rVV10": -0.54, "CCSD(T) on a cluster": -0.49, "HSE06-D3(BJ)": -0.48, "rev-vdW-DF2": -0.5, "RPBE": -0.19, "ωB97M-V": -0.49}, {"member": "α-cristobalite SiO₂(101) with 4.9 single silanols per nm²", "r²SCAN+rVV10": -0.66, "CCSD(T) on a cluster": -0.59, "HSE06-D3(BJ)": -0.59, "rev-vdW-DF2": -0.58, "RPBE": -0.19, "ωB97M-V": -0.61}], "agreement": {"margin": 0.03, "all methods but RPBE and CCSD(T) on a cluster": {"on_each_member's_sign": {"agree": 3, "disagree": 0}, "on_each_pair's_order": {"agree": 3, "disagree": 0}}, "all methods": {"on_each_member's_sign": {"agree": 3, "disagree": 0}, "on_each_pair's_order": {"agree": 0, "disagree": 2, "too_close_to_tell": 1}}, "HSE06-D3(BJ) against r²SCAN+rVV10": {"on_each_member's_sign": {"agree": 3, "disagree": 0}, "on_each_pair's_order": {"agree": 3, "disagree": 0}, "mean_difference": 0.09, "mean_absolute_difference_as_percent_of_the_mean_size": 13.6, "mean_absolute_difference_in_changes_between_members_as_percent_of_their_mean_size": 33.3}, "rev-vdW-DF2 against r²SCAN+rVV10": {"on_each_member's_sign": {"agree": 3, "disagree": 0}, "on_each_pair's_order": {"agree": 3, "disagree": 0}, "mean_difference": 0.09, "mean_absolute_difference_as_percent_of_the_mean_size": 13.6, "mean_absolute_difference_in_changes_between_members_as_percent_of_their_mean_size": 45.8}, "ωB97M-V against r²SCAN+rVV10": {"on_each_member's_sign": {"agree": 3, "disagree": 0}, "on_each_pair's_order": {"agree": 3, "disagree": 0}, "mean_difference": 0.0567, "mean_absolute_difference_as_percent_of_the_mean_size": 8.6, "mean_absolute_difference_in_changes_between_members_as_percent_of_their_mean_size": 8.3}, "RPBE against r²SCAN+rVV10": {"on_each_member's_sign": {"agree": 3, "disagree": 0}, "on_each_pair's_order": {"agree": 0, "disagree": 2, "too_close_to_tell": 1}, "mean_difference": 0.503, "mean_absolute_difference_as_percent_of_the_mean_size": 76.3, "mean_absolute_difference_in_changes_between_members_as_percent_of_their_mean_size": 141.7}, "CCSD(T) on a cluster against r²SCAN+rVV10": {"on_each_member's_sign": {"agree": 2, "disagree": 0}, "on_each_pair's_order": {"agree": 1, "disagree": 0}, "mean_difference": 0.06, "mean_absolute_difference_as_percent_of_the_mean_size": 10.0, "mean_absolute_difference_in_changes_between_members_as_percent_of_their_mean_size": 16.7}}}, {"quantity": "the reaction energy, in eV", "methods_and_checks": [{"for": ["amorphous InGaZnO₄ with 6.9 OH per nm²"], "about": "Plane-wave PAW DFT on slabs in the DFT code, with no zero-point terms. A learned potential proposed the structures, r²SCAN+rVV10 converged them, and any other method is a single point on those. This sort of step missed our check against measurements. Against 4 measured apparent activation energies, of silanes with silica's OH and of water with Al–CH₃, with zero-point terms added, r²SCAN+rVV10 was off by 0.27 eV on average (31% of their mean size), and too low in 2. On the same structures the error was 0.26 eV (30%) in HSE06-D3(BJ), 0.28 eV (33%) in rev-vdW-DF2, 0.48 eV (56%) in RPBE. Of 5 differences over 0.3 eV between those cases, r²SCAN+rVV10 had the right sign in 3, and was off by 0.45 eV (55%) on average. One reference was measured in supercritical CO₂, and one is our slope through two measured rates. No barrier of a metal precursor, or on a nitride, was checked. As a rough test of energies, one molecule's ligand exchanges in r²SCAN+rVV10 released this share of a whole cycle's measured heat, which includes the film's condensation: 72% for Al₂O₃. RPBE has no dispersion term, so can put a state that dispersion binds, as it does a large adsorbed molecule, far too high. The methods' agreement is therefore also counted without it."}, {"for": ["amorphous SiO₂ with 4.1 OH per nm²", "α-cristobalite SiO₂(101) with 4.9 single silanols per nm²"], "about": "Plane-wave PAW DFT on slabs in the DFT code, with no zero-point terms. A learned potential proposed the structures, r²SCAN+rVV10 converged them, and any other method is a single point on those. This sort of step missed our check against measurements. Against 4 measured apparent activation energies, of silanes with silica's OH and of water with Al–CH₃, with zero-point terms added, r²SCAN+rVV10 was off by 0.27 eV on average (31% of their mean size), and too low in 2. On the same structures the error was 0.26 eV (30%) in HSE06-D3(BJ), 0.28 eV (33%) in rev-vdW-DF2, 0.48 eV (56%) in RPBE. Of 5 differences over 0.3 eV between those cases, r²SCAN+rVV10 had the right sign in 3, and was off by 0.45 eV (55%) on average. One reference was measured in supercritical CO₂, and one is our slope through two measured rates. No barrier of a metal precursor, or on a nitride, was checked. As a rough test of energies, one molecule's ligand exchanges in r²SCAN+rVV10 released this share of a whole cycle's measured heat, which includes the film's condensation: 72% for Al₂O₃. RPBE has no dispersion term, so can put a state that dispersion binds, as it does a large adsorbed molecule, far too high. The methods' agreement is therefore also counted without it. A value “on a cluster” is a hybrid's on the slab, corrected to the named method on a cluster that is cut from it, and so isn't independent of that hybrid's."}], "members": [{"member": "amorphous InGaZnO₄ with 6.9 OH per nm²", "note": "Its own record lists a doubt. Its barrier is out of a deeper well, in which a bond has already changed. It lies at whichever site of one amorphous patch its own search chose, so a difference from another member can be that of their sites.", "r²SCAN+rVV10": -0.34, "HSE06-D3(BJ)": -0.3, "rev-vdW-DF2": -0.32, "RPBE": -0.31, "ωB97M-V": -0.31}, {"member": "amorphous SiO₂ with 4.1 OH per nm²", "note": "Its own record lists a doubt. It lies at whichever site of one amorphous patch its own search chose, so a difference from another member can be that of their sites.", "r²SCAN+rVV10": -0.28, "CCSD(T) on a cluster": -0.28, "HSE06-D3(BJ)": -0.18, "rev-vdW-DF2": -0.24, "RPBE": -0.16, "ωB97M-V": -0.25}, {"member": "α-cristobalite SiO₂(101) with 4.9 single silanols per nm²", "r²SCAN+rVV10": -0.29, "CCSD(T) on a cluster": -0.27, "HSE06-D3(BJ)": -0.22, "rev-vdW-DF2": -0.28, "RPBE": -0.34, "ωB97M-V": -0.25}], "agreement": {"margin": 0.03, "all methods but RPBE and CCSD(T) on a cluster": {"on_each_member's_sign": {"agree": 3, "disagree": 0}, "on_each_pair's_order": {"agree": 2, "disagree": 0, "too_close_to_tell": 1}}, "all methods": {"on_each_member's_sign": {"agree": 3, "disagree": 0}, "on_each_pair's_order": {"agree": 1, "disagree": 0, "too_close_to_tell": 2}}, "HSE06-D3(BJ) against r²SCAN+rVV10": {"on_each_member's_sign": {"agree": 3, "disagree": 0}, "on_each_pair's_order": {"agree": 2, "disagree": 0, "too_close_to_tell": 1}, "mean_difference": 0.07, "mean_absolute_difference_as_percent_of_the_mean_size": 23.1, "mean_absolute_difference_in_changes_between_members_as_percent_of_their_mean_size": 100.0}, "rev-vdW-DF2 against r²SCAN+rVV10": {"on_each_member's_sign": {"agree": 3, "disagree": 0}, "on_each_pair's_order": {"agree": 2, "disagree": 0, "too_close_to_tell": 1}, "mean_difference": 0.0233, "mean_absolute_difference_as_percent_of_the_mean_size": 7.7, "mean_absolute_difference_in_changes_between_members_as_percent_of_their_mean_size": 50.0}, "ωB97M-V against r²SCAN+rVV10": {"on_each_member's_sign": {"agree": 3, "disagree": 0}, "on_each_pair's_order": {"agree": 2, "disagree": 0, "too_close_to_tell": 1}, "mean_difference": 0.0333, "mean_absolute_difference_as_percent_of_the_mean_size": 11.0, "mean_absolute_difference_in_changes_between_members_as_percent_of_their_mean_size": 16.7}, "RPBE against r²SCAN+rVV10": {"on_each_member's_sign": {"agree": 3, "disagree": 0}, "on_each_pair's_order": {"agree": 1, "disagree": 0, "too_close_to_tell": 2}, "mean_difference": 0.0333, "mean_absolute_difference_as_percent_of_the_mean_size": 22.0, "mean_absolute_difference_in_changes_between_members_as_percent_of_their_mean_size": 283.3}, "CCSD(T) on a cluster against r²SCAN+rVV10": {"on_each_member's_sign": {"agree": 2, "disagree": 0}, "on_each_pair's_order": {"agree": 0, "disagree": 0, "too_close_to_tell": 1}, "mean_difference": 0.01, "mean_absolute_difference_as_percent_of_the_mean_size": 3.5, "mean_absolute_difference_in_changes_between_members_as_percent_of_their_mean_size": null}}}]}